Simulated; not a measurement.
{"formula": "In3AlAs4", "space_group": "P-43m", "property": "a dopant's or impurity's charge states, levels and formation energy", "of": {"defect": "Ca on In's site"}, "series": ["Guests on In's site in In3AlAs4 (P-43m)", "Ca on In's site in different crystals"], "results": {"r²SCAN+rVV10": {"method": {"name": "r²SCAN+rVV10 supercell at one k-point, searched from several starting structures in PBEsol, corrected for its size, and set against HSE06's band edges, with the energies of the states that are stable or nearly so from a larger supercell of 96 atoms at four k-points", "program": "VASP 6.6.1 for the supercells and the alignment of the band edges, and our DFT code for the host's permittivities, gap in HSE06 and competing phases, with our own scripts for the search, the relaxations and the size correction", "known_error": "As it's run here, 23 levels of single acceptors were 0.20 eV from measured ones on average, or 48% of their mean depth, and mostly too deep. It gave no value for 1 more, which may be the harder ones. The tests of the method as it's run here weren't blind: the calculation, and our rules for which values count, were refined after results on those cases had been seen, though nothing was fitted to them. With earlier builds and no larger supercell, a blind test missed our pass mark on 15 acceptors, whose depths were 0.20 eV from measured ones on average (75% of the mean depth), and mostly too large. Localised holes have come out as much as 0.8 eV too deep, which for Zn in Ga₂O₃ was 108% of the measured depth. Formation energies were checked only for 8 interstitial 3d metals in Si, and were 0.43 eV (16%) from measured ones on average, and mostly too low.", "formation_energies": "They are VASP's, all lowered by 0.03 eV, which is our DFT code's difference from it on single points at a charge of −1, each with its own elements. That is because VASP's PAW files here are lighter."}, "values": {"host_band_gap_in_HSE06_eV": 1.04, "stable_charges": [0, -1], "further_charges_may_be_stable": true, "transition_levels": [{"charges": "0/-1", "rests_on": "the carrier's orbital in the distorted cell without it, which avoids self-interaction", "above_valence_band_eV": 0.13, "below_conduction_band_eV": 0.91}], "formation_energy_with_fermi_level_at_valence_band_top_eV": {"+1": 2.56, "0": 2.04, "-1": 2.17}, "formation_energy_with_fermi_level_in_mid_gap_eV": 1.65, "growth_for_these_energies": {"favours_the_defect": "most", "chemical_potentials_from_elements_at_0_K_eV": {"Ca": -2.58, "In": -0.67}, "in_equilibrium_with": ["the phases into which the crystal would decompose, in its place", "solid InAs from the Materials Project", "solid CaAs₃ from the Materials Project", "solid Ca₃In₂As₄ from the Materials Project"]}, "unpaired_electrons": {"0": 1, "-1": 0}}, "bader_charges": {"method": "Bader's partition of r²SCAN+rVV10's density in our DFT code, on VASP's structures and spins, in units of e. They are usually much smaller than formal charges.", "by_the_cell's_charge": {"−1": {"guest": 1.42, "atom_that_it_replaces": 0.84, "nearest_neighbours": [{"element": "As", "count": 4, "mean_charge": -1.4, "in_the_perfect_crystal": -1.15}]}}}, "second_code": {"method": "Our DFT code repeated the stable states in r²SCAN+rVV10 as single points on VASP's structures and spins, with its own PAW files and its own energies of the elements. It then searched each for a lower electronic state, with the spin free and the atoms held. The structures, the band edges, any change in a larger supercell and any hydrogen-like estimate are taken from the first calculation, so those aren't checked. For a localised carrier only the closed shell at its structure was repeated, since its energy is taken from that.", "levels_above_valence_band": {"(0/−1)": {"VASP_eV": 0.13, "dft_eV": 0.12, "difference_as_percent_of_the_gap": -1.0}}, "formation_energy_from_the_elements_in_mid_gap": {"VASP_eV": -0.23, "dft_eV": -0.26, "difference_as_percent": -12.3}, "search_by_charge": {"−1": "It found no state more than 0.05 eV lower."}}}, "HSE06": {"method": {"name": "HSE06 supercell at one k-point, with the atoms relaxed from where r²SCAN+rVV10 left them after a search in PBEsol, and corrected for its size, with r²SCAN+rVV10's changes of energy in a larger supercell of 96 atoms at four k-points", "program": "Our DFT code, after the semilocal runs in VASP 6.6.1, with our own scripts for the search, the relaxations and the size correction", "known_error": "As it's run here, 22 levels of single acceptors were 0.12 eV from measured ones on average, or 29% of their mean depth. It gave no value for 2 more, which may be the harder ones. The tests of the method as it's run here weren't blind: the calculation, and our rules for which values count, were refined after results on those cases had been seen, though nothing was fitted to them. It usually binds a localised hole less deeply than the study in r²SCAN does."}, "values": {"host_band_gap_eV": 1.04, "stable_charges": [0, -1], "further_charges_may_be_stable": true, "transition_levels": [{"charges": "0/-1", "rests_on": "a hydrogen-like model with r²SCAN's band mass", "above_valence_band_eV": 0.04, "below_conduction_band_eV": 0.99, "kind": "shallow acceptor"}]}}, "DD-RSH-CAM": {"method": {"name": "DD-RSH-CAM supercell at one k-point, with the atoms relaxed from where r²SCAN+rVV10 left them after a search in PBEsol, and corrected for its size, with r²SCAN+rVV10's changes of energy in a larger supercell of 96 atoms at four k-points", "program": "Our DFT code, after the semilocal runs in VASP 6.6.1, with our own scripts for the search, the relaxations and the size correction", "known_error": "As it's run here, 20 levels of single acceptors were 0.53 eV from measured ones on average, or 122% of their mean depth, and mostly too deep. We count that as a miss. It gave no value for 4 more, which may be the harder ones. The tests of the method as it's run here weren't blind: the calculation, and our rules for which values count, were refined after results on those cases had been seen, though nothing was fitted to them. Localised holes have come out over 1 eV too deep, which for Li in MgO is over 150% of the measured depth."}, "values": {"host_band_gap_eV": 1.15, "stable_charges": [0, -1], "further_charges_may_be_stable": true, "transition_levels": [{"charges": "0/-1", "above_valence_band_eV": 0.08, "below_conduction_band_eV": 1.07, "doubt": "Its hole may be widely spread, which in so small a cell makes it too deep"}]}}}, "agreement": "The functionals r²SCAN+rVV10, HSE06 and DD-RSH-CAM agree that this defect can turn negative (an acceptor level), and that it is stable at a charge of 0 and −1. A level counts here however deep it is, and needn't dope the crystal. Further charges may be stable in each. The one level that can be compared is (0/−1): r²SCAN+rVV10, HSE06 and DD-RSH-CAM put it 12%, 4% and 7% of the way up their gaps, and differ by 8% of the gap. In HSE06 it is taken as shallow, with a hydrogen-like model's depth. These results aren't independent: the hybrids start from r²SCAN+rVV10's structures and spins, or from each other's, and try no other charge, and r²SCAN+rVV10 takes HSE06's band edges.", "formation_energy_from_the_elements_in_mid_gap": {"about": "The guest comes from its element at 0 K, and any atom that it replaces returns to its own, so no compound limits their chemical potentials. The Fermi level is in the middle of HSE06's gap, and each method has its own lowest charge there. The elements have r²SCAN's structures and magnetic orders in each method, but for weak moments and moves worth under 0.05 eV, and any change that r²SCAN found in a larger supercell is added in each. Unless it's noted otherwise, the r²SCAN and rev-vdW-DF2 values are VASP's, shifted by our DFT code's difference from it on single points in r²SCAN. The HSE06 value comes from the same code and supercells as its levels, with no dispersion forces. The rev-vdW-DF2 value comes from single points in VASP on r²SCAN's structures and spins, at each charge within 0.5 eV of the lowest in r²SCAN. HSE06's and rev-vdW-DF2's formation energies haven't been checked against measurements.", "r²SCAN+rVV10": {"program": "VASP, shifted towards our DFT code", "charge": -1, "energy_eV": -0.26}, "HSE06": {"program": "our DFT code", "charge": -1, "energy_eV": -0.08, "by_charge_with_fermi_level_at_valence_band_top_eV": {"−1": 0.43}}, "rev-vdW-DF2": {"program": "VASP, shifted towards our DFT code", "charge": -1, "energy_eV": -0.26}, "agreement": {"on_the_sign": "too near zero to tell", "spread_eV": 0.18, "spread_as_percent_of_the_mean_size": 90}}, "explaining_quantities": {"about": "These are for the first supercell, and the charges that came out stable, except those whose energy is only an estimate. Each functional relaxes from the last one's structure, and stops once it's predicted to gain under 8 meV more (16 in r²SCAN, after its first step), so distances may be a few hundredths of an Å off its own minimum, or still the last one's. One k-point can split bonds that should be equal, by as much as 6% for a soft centre in a narrow gap, and so a splitting of that size doesn't show a real distortion. A guest's move off its site may be false too. Orbitals are Kohn–Sham ones at the supercell's one k-point, which misses the band edges, and count from that functional's own valence-band top with no correction for the cell's charge, so they aren't transition levels. The nearest atoms needn't all be bonded.", "host_band_edges_on_r²SCAN+rVV10's_structure_with_the_mean_potentials_aligned": {"r²SCAN+rVV10": {"valence_band_top_eV": 0.0, "conduction_band_bottom_eV": 0.74}, "HSE06": {"valence_band_top_eV": -0.17, "conduction_band_bottom_eV": 0.87}}, "host_static_permittivity_in_r²SCAN_principal_values": [13.6, 13.6, 13.6], "r²SCAN+rVV10": {"moments_and_shares": "within VASP's atomic spheres", "nearest_atoms_of_the_replaced_atom_Å": {"As": [2.62, 2.62, 2.62, 2.63]}, "by_charge": {"0": {"nearest_atoms_Å": {"As": [2.79, 2.79, 2.8, 2.83]}, "guest_off_its_site_Å": 0.37, "largest_move_of_a_host_atom_Å": 0.57, "percent_of_the_trapped_carrier_on_the_guest": 7}, "-1": {"nearest_atoms_Å": {"As": [2.78, 2.78, 2.78, 2.78]}, "guest_off_its_site_Å": 0.03, "largest_move_of_a_host_atom_Å": 0.18, "the_cell's_moment_μB": 0, "highest_filled_orbital": {"eV": -0.24, "percent_on_the_guest": 6}, "lowest_empty_orbital": {"eV": 2.13, "percent_on_the_guest": 1}}}}, "HSE06": {"moments_and_shares": "Hirshfeld's and Voronoi's, in our DFT code", "nearest_atoms_of_the_replaced_atom_Å": {"As": [2.62, 2.62, 2.62, 2.63]}, "by_charge": {"-1": {"no_atom_moved_in_this_functional": true, "nearest_atoms_Å": {"As": [2.78, 2.78, 2.78, 2.78]}, "guest_off_its_site_Å": 0.03, "largest_move_of_a_host_atom_Å": 0.18, "the_cell's_moment_μB": 0, "highest_filled_orbital": {"eV": -0.31, "percent_on_the_guest": 5}, "lowest_empty_orbital": {"eV": 2.48, "percent_on_the_guest": 2}}}}, "DD-RSH-CAM": {"moments_and_shares": "Hirshfeld's and Voronoi's, in our DFT code", "nearest_atoms_of_the_replaced_atom_Å": {"As": [2.62, 2.62, 2.62, 2.63]}, "by_charge": {"0": {"nearest_atoms_Å": {"As": [2.78, 2.79, 2.79, 2.85]}, "guest_off_its_site_Å": 0.34, "largest_move_of_a_host_atom_Å": 0.56, "the_cell's_moment_μB": 1, "moment_on_the_guest_μB": 0.08, "highest_filled_orbital": {"eV": -0.4, "percent_on_the_guest": 4}, "lowest_empty_orbital": {"eV": 0.35, "percent_on_the_guest": 8}}, "-1": {"no_atom_moved_in_this_functional": true, "nearest_atoms_Å": {"As": [2.78, 2.78, 2.78, 2.78]}, "guest_off_its_site_Å": 0.03, "largest_move_of_a_host_atom_Å": 0.18, "the_cell's_moment_μB": 0, "highest_filled_orbital": {"eV": -0.29, "percent_on_the_guest": 6}, "lowest_empty_orbital": {"eV": 2.52, "percent_on_the_guest": 2}}}}}, "structure": {"host": {"relaxed_in": "r²SCAN+rVV10", "relaxed_by": "our DFT code", "cell": {"a": 5.973}, "sites": [["In", "3c", 0, 0.5, 0.5], ["Al", "1a", 0, 0, 0], ["As", "4e", 0.2392, 0.2392, 0.2392]], "starting_structure": "an ordered model of a disordered alloy, made by putting other elements into a structure from the Materials Project or the Crystallography Open Database and relaxing it with the learned potential PET-OMat"}, "defect_in_r²SCAN+rVV10": {"supercell_vectors_Å": [[-5.973, -5.973, 5.973], [-5.973, 5.973, 5.973], [-5.973, 0.0, -11.945]], "the_16_nearest_atoms_from_the_guest_by_charge_Å": {"0": [["As", -1.14, -1.82, 1.78], ["As", 1.64, 1.38, 1.79], ["As", 1.64, -1.8, -1.39], ["As", -1.49, 1.68, -1.72], ["In", -2.82, 2.86, 0.25], ["In", -2.8, -0.3, -2.89], ["Al", 0.33, 2.89, -2.9], ["In", -2.69, -0.28, 3.19], ["In", -2.69, -3.22, 0.25], ["In", 3.22, 2.75, 0.26], ["In", 3.22, -0.27, -2.77], ["Al", 0.28, 2.8, 3.22], ["Al", 0.3, -3.24, -2.81], ["In", 3.18, -0.2, 3.16], ["In", 3.19, -3.2, 0.17], ["Al", 0.21, -3.24, 3.22]], "-1": [["As", 1.49, 1.65, 1.66], ["As", -1.46, 1.64, -1.69], ["As", -1.45, -1.71, 1.64], ["As", 1.45, -1.7, -1.65], ["In", -2.97, -0.08, 2.97], ["In", -2.97, 2.97, -0.05], ["In", 2.99, 2.98, 0.02], ["In", 2.98, -0.08, -3.0], ["In", 2.98, 0.0, 3.0], ["In", -2.97, 0.0, -3.03], ["In", -2.97, -3.06, 0.02], ["In", 2.98, -3.05, -0.05], ["Al", 0.03, 3.01, 3.03], ["Al", -0.02, 3.01, -3.05], ["Al", -0.04, -3.08, 3.03], ["Al", 0.05, -3.08, -3.06]]}}}, "notes": {"on all the methods": ["Charges from +3 to −1 were calculated, in a supercell of 48 atoms whose images lie 10.3 Å apart. There, at one mean-value k-point, away from Γ, VASP relaxed 38 defect structures with PBEsol, and then, with r²SCAN+rVV10, the best at each charge that the defect held. A relaxation stops, often at its first step in the second functional, once it is predicted to gain under 4 meV more in the first or 8 meV in the second (16 after its first step), and that gain is counted. One that runs out of steps may have up to 50 meV left. The size correction (after Kumagai and Oba) uses a static permittivity of 13.6. Of the structures in PBEsol, 16 began from random distortions, at charges of 0 and −1. Where PBEsol left other forms near the best there, the lowest few were relaxed in r²SCAN+rVV10 too. Last, two in PBEsol began from the best structure of a nearby charge. That stage found no clearly lower state that is counted.", "Only the nearest neighbours are listed, so longer bonds may be left out.", "Every value leaves out spin–orbit coupling, which in r²SCAN+rVV10 narrows the host's gap by 0.10 eV (14%).", "The host was relaxed with its symmetry kept. On a coarser k-mesh that both codes took, VASP's gap with the supercell's PAW files differs from our DFT code's in HSE06 by −0.013 eV (−1.3%), and in DD-RSH-CAM by −0.074 eV (−6.4%). The conduction-band bottom is set by our DFT code's gap, so depths below it from VASP's cells would change by as much against VASP's own.", "DD-RSH-CAM's share of exact exchange comes from the electronic permittivity in r²SCAN, and wasn't made self-consistent. Fitted to the screening in the random-phase approximation on r²SCAN's bands, its inverse range is 1.17 Å⁻¹.", "The search can still miss a lower structure. In 91 settled defects of a random sample, twelve further random starting structures at each charge that they held lowered the least energy at some Fermi level by over 0.1 eV in 11, in r²SCAN's first supercell. The median of those falls was 0.4 eV (17% of the gap), and the largest 1.9 eV. Counting unstable charges too, 27 of 424 states fell by over 0.1 eV. This record's values include no such further random structures.", "To scale any error here, 0.1 eV is 9.6% of this crystal's gap in HSE06. The tests and other runs of ours that the methods' notes cite mostly used earlier builds of the programs."], "on r²SCAN+rVV10": ["Aligned by the mean electrostatic potential, HSE06's valence-band top lies 0.17 eV below r²SCAN+rVV10's, and its conduction-band bottom 0.13 eV above r²SCAN+rVV10's, whose gap is 0.74 eV with the supercell's settings. Unless it is said below, a deep level stays put while those edges move, so its depth changes by that edge's shift.", "With r²SCAN+rVV10, VASP also relaxed the states that are stable or nearly so in a larger supercell, of 96 atoms whose images lie 14.6 Å apart, and corrected them likewise. That changed their energies by −0.17 eV at 0, 0.00 eV at 0 with the hole trapped and −0.01 eV at −1. In that cell they and the perfect crystal were last relaxed with four k-points in place of one, which by itself changed their energies by up to 0.03 eV, except that a state with a trapped or a widely spread carrier kept one, and takes that change from a state without it. The results include those changes, while the structures are the first cell's. Any other charge takes the change of the nearest one that was repeated without a trapped carrier. Counting from the valence-band top, the first cell alone gave (0/−1) at 0.14 eV.", "At the level (0/−1) the hole is localised on a single As (one with 1 Al, 1 Ca and 2 In neighbours), though it is at the point of spreading. Its energy is taken from the orbital that it empties, in the distorted cell with that orbital filled, since r²SCAN would spread it out, and moves with the valence-band top from r²SCAN to HSE06. It isn't known whether the defect can turn positive, since no starting structure put a second hole into the first one's distortion.", "At a charge of −1, it has 4 As at 2.78 Å, where In had 4 As at 2.63 Å. At a charge of 0 the defect has the localised hole. 44% of its orbital is on one As, with 7% on one Ca nearby. The As's bond to Al, of 2.42 Å, lengthens by 0.06 Å, its 2 bonds to In, of 2.60 Å, lengthen by 0.06 Å, and its bond to Ca, of 2.78 Å, lengthens by 0.05 Å. The As moves 0.31 Å relative to those neighbours.", "These energies put the crystal 8 meV per atom above its competing phases of other formulas, which is within the functional's error, so it is taken as level with them, which narrows the chemical potentials' range or fixes them.", "These further numbers aren't settled. The distortion that traps the hole costs 0.25 eV, so that its light would peak at 0.66 eV.", "With the Fermi level at the valence-band top, the formation energy is 4.64 eV at a charge of +3. By these runs that charge is never stable, and in a larger cell the defect may not keep it.", "At a charge of +1, where it isn't stable, the last carriers may be the band's own, which only so small a cell holds near the defect. At a charge of 0 the hole is no deeper than so loose a carrier can come out too deep, so it may not be localised at all. In GaN, two holes that spread as far over their neighbours as this one still came out about 0.2 eV too deep, or 6% of its gap, in the larger supercell.", "The chemical potentials rest on energies at 0 K in r²SCAN+rVV10, by our DFT code, of the elements, the host and any competing phases, each relaxed within its symmetry and searched for lower magnetic states in small cells. Those phases were picked from lists of known and predicted crystals by earlier calculations and learned potentials' estimates, so one may have been missed. Unmeasured cells that seem to be only the host with a little of the guest weren't counted."], "on HSE06": ["Our DFT code then relaxed the perfect cell and five of the defect's structures in HSE06, on the same lattice but without dispersion forces. The perfect cell's atoms hardly moved. The valence-band top and the gap of 1.04 eV are HSE06's by our DFT code for the crystal's own cell, whose atoms were relaxed likewise, but on a k-mesh and with its symmetry kept. That hardly changed the gap.", "At each structure's end our DFT code searched for a lower electronic state, with the net spin free. The atoms were held in that search, so it can miss a state that is lower only once they have moved. At a charge of +3 the state that counts is that search's, with opposed moments and no net spin, and lies 0.24 eV below the state with no net spin from which the search began, which is part of its gain on relaxing. At a charge of +1 the state that counts is that search's, with opposed moments and no net spin, and lies 0.17 eV below the state with no net spin from which the search began, which is part of its gain on relaxing.", "With r²SCAN+rVV10, VASP also relaxed the states that are stable or nearly so in a larger supercell, of 96 atoms whose images lie 14.6 Å apart, and corrected them likewise. That changed their energies by 0.00 eV at 0 and −0.01 eV at −1. In that cell they and the perfect crystal were last relaxed with four k-points in place of one, which by itself changed their energies by up to 0.03 eV, except that a state with a trapped or a widely spread carrier kept one, and takes that change from a state without it. HSE06 wasn't run in that cell, and its energies at those charges are given the same changes. Any other charge takes the change of the nearest one that was repeated without a trapped carrier. Where its own hole is spread and not trapped, that state takes the change of the one without it.", "As the Fermi level rises through the gap, the defect's charge goes from 0 to −1. (0/−1) is shallow: no deeper state of its hole was found, and a hydrogen-like model with a calculated band mass of 0.59 free-electron masses binds it by roughly 0.043 eV. No positive state was found to be stable in the gap (but no starting structure put a second hole into the first one's distortion).", "Counting from the valence-band top, the study from r²SCAN+rVV10's energies, in the same gap, has (0/−1) at 0.13 eV. That study's energy at a charge of 0 isn't plain r²SCAN's, whose self-interaction tends to spread a carrier. The trapped hole's energy is taken from its orbital, as calculated in the same structure without that carrier.", "At a charge of −1, it has 4 As at 2.78 Å, where In had 4 As at 2.63 Å.", "The defect's own relaxation in HSE06 gained 0.27 eV at +3, 0.18 eV at +1, 0.01 eV at 0 and 0.00 eV at −1.", "A shallow level's depth isn't the hybrid's own, since the model takes the mass and permittivity that the study in r²SCAN used."], "on DD-RSH-CAM": ["Our DFT code then relaxed the perfect cell and five of the defect's structures in DD-RSH-CAM, on the same lattice but without dispersion forces. The perfect cell's atoms hardly moved. The valence-band top and the gap of 1.15 eV are DD-RSH-CAM's by our DFT code for the crystal's own cell, whose atoms were relaxed likewise, but on a k-mesh and with its symmetry kept. That hardly changed the gap. DD-RSH-CAM's share of exact exchange falls from 100% at short range to 9% at long range, which is the inverse of the crystal's electronic permittivity, and is half way between at 0.4 Å.", "A carrier is widely spread in the hybrid. In so small a cell such a hole's exchange with itself and the size correction tend to make its level too deep, and it may really be shallow.", "At each structure's end our DFT code searched for a lower electronic state, with the net spin free. The atoms were held in that search, so it can miss a state that is lower only once they have moved. At a charge of +3 the state that counts is that search's, with opposed moments and no net spin, and lies 0.20 eV below the state with no net spin from which the search began, which is part of its gain on relaxing. At a charge of +1 the state that counts is that search's, with opposed moments and no net spin, and lies 0.13 eV below the state with no net spin from which the search began, which is part of its gain on relaxing.", "With r²SCAN+rVV10, VASP also relaxed the states that are stable or nearly so in a larger supercell, of 96 atoms whose images lie 14.6 Å apart, and corrected them likewise. That changed their energies by 0.00 eV at 0 and −0.01 eV at −1. In that cell they and the perfect crystal were last relaxed with four k-points in place of one, which by itself changed their energies by up to 0.03 eV, except that a state with a trapped or a widely spread carrier kept one, and takes that change from a state without it. DD-RSH-CAM wasn't run in that cell, and its energies at those charges are given the same changes. Any other charge takes the change of the nearest one that was repeated without a trapped carrier. Where its own hole is spread and not trapped, that state takes the change of the one without it.", "As the Fermi level rises through the gap, the defect's charge goes from 0 to −1. (0/−1) lies 0.08 eV above the valence-band top and 1.07 eV below the conduction-band bottom. No positive state was found to be stable in the gap (but no starting structure put a second hole into the first one's distortion).", "Counting from the valence-band top, the study from r²SCAN+rVV10's energies, in HSE06's gap of 1.0 eV, has (0/−1) at 0.13 eV. That puts (0/−1) 0.91 eV below HSE06's conduction-band bottom. That study's energy at a charge of 0 isn't plain r²SCAN's, whose self-interaction tends to spread a carrier. The trapped hole's energy is taken from its orbital, as calculated in the same structure without that carrier.", "At a charge of −1, it has 4 As at 2.78 Å, where In had 4 As at 2.63 Å. At a charge of 0, with one unpaired electron and 44% of the atoms' spin on one As, it has 4 As at 2.78 to 2.85 Å, where In had 4 As at 2.63 Å, and lies 0.3 Å off the site.", "The defect's own relaxation in DD-RSH-CAM gained 0.21 eV at +3, 0.14 eV at +1, 0.00 eV at 0 and 0.00 eV at −1. At a charge of 0 a carrier has a wide orbital, which in so small a cell gains up to 0.16 eV too much by exchange with itself, so it may be bound that much less.", "The search can miss holes that are trapped on separate anions, and the hybrid was given a further start for them only where its notes say so, on one choice of atoms. So a state with several holes may lie lower than any here, by some tenths of an eV or more, which would move or add levels on the valence band's side."]}, "run_times": ["HSE06 single point, with a search for lower states, in our DFT code (48 atoms): 138 s on 8 vCPUs (AMD EPYC).", "HSE06 relaxation, with a search for lower states, in our DFT code, 6 runs (48 atoms): 60 to 1,225 s each on 8 vCPUs (AMD EPYC, Intel Xeon).", "HSE06 band edges of the host in our DFT code (8 atoms): 7 s on 16 vCPUs (AMD EPYC).", "HSE06 relaxation of the host's own cell in our DFT code (8 atoms): 22 s on 8 vCPUs (Intel Xeon).", "HSE06 band edges of the host in our DFT code (8 atoms): 18 s on 8 vCPUs (AMD EPYC).", "DD-RSH-CAM single point, with a search for lower states, in our DFT code (48 atoms): 179 s on 8 vCPUs (AMD EPYC).", "DD-RSH-CAM relaxation, with a search for lower states, in our DFT code, 6 runs (48 atoms): 82 to 2,535 s each on 8 vCPUs (AMD EPYC, Intel Xeon).", "DD-RSH-CAM band edges of the host in our DFT code (8 atoms): 8 s on 16 vCPUs (AMD EPYC).", "DD-RSH-CAM relaxation of the host's own cell in our DFT code (8 atoms): 57 s on 8 vCPUs (Intel Xeon).", "DD-RSH-CAM band edges of the host in our DFT code (8 atoms): 63 s on 8 vCPUs (Intel Xeon).", "HSE06 single point of a reference in our DFT code, 2 runs (1 atoms): 12 to 15 s each on 8 vCPUs (AMD EPYC).", "r²SCAN+rVV10 single point, with a search for lower states, in our DFT code, 3 runs (48 atoms): 31 to 136 s each on 8 vCPUs (AMD EPYC, Intel Xeon).", "r²SCAN+rVV10 single point of a reference in our DFT code, 2 runs (1 atoms): 3 s each on 8 vCPUs (AMD EPYC)."]}